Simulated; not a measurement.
{"formula": "BaYCo4O7", "space_group": "Cc", "property": "effective masses", "method": {"name": "r²SCAN+U without spin–orbit coupling or phonons, as the bare bands' conductivity masses, averaged over each edge's carriers at 300 K", "program": "The DFT code and BoltzTraP2 26.3.1"}, "notes": ["A carrier's mass is the harmonic mean over directions.", "The distance to the next band is the least at one k-point, among the states within 0.1 eV of the edge.", "A density-of-states mass is that of one band with both spins which would hold as many carriers.", "The moments are held in their order, which a real crystal may have lost at 300 K. Another order, even of nearly the same energy, can halve or double a heavy mass.", "Values are capped at 50 mₑ. A heavier mass is only rough, and the interpolation's noise can make it far too light.", "These masses can depend strongly on the U, and with the same U two codes differed by a quarter in one of our tests. Real carriers in such a crystal may hop as small polarons, which are left out.", "Coordinates of k are in the reciprocal axes of the conventional cell.", "The remaining notes are on the crystal's structure and ground state.", "In our tests on oxides, the gap in r²SCAN with a U missed measured ones by 0.5 eV on average, and was about as often too wide as too narrow.", "r²SCAN+U can choose the wrong magnetic order, or give one to a crystal that really has none."], "caution": "Some of these results are doubtful; see the notes after them.", "structure": {"cell": {"a": 6.312, "b": 10.912, "c": 10.292, "beta": 90.78}, "sites": [["Ba", "4a", 0, 0.1642, 0], ["Y", "4a", -0.0023, 0.162, 0.3807], ["Co", "4a", -0.0024, 0.4942, 0.9428], ["Co", "4a", 0.2462, 0.0961, 0.692], ["Co", "4a", 0.2566, 0.4221, 0.1894], ["Co", "4a", 0.4782, 0.1685, 0.1861], ["O", "4a", -0.0076, 0.4966, 0.7499], ["O", "4a", 0.012, 0.0094, 0.766], ["O", "4a", 0.2133, 0.2628, 0.764], ["O", "4a", 0.2244, 0.247, 0.2357], ["O", "4a", 0.2834, 0.1208, 0.5053], ["O", "4a", 0.2803, 0.4497, 0.0042], ["O", "4a", 0.4445, 0.1622, 0.0067]], "relaxed_in": "r²SCAN+U (U = 2.3 eV on Co)", "starting_structure": "a calculated one from the Materials Project"}, "values": {"electron_mass_mₑ": 16, "electron_masses_by_direction_mₑ": {"along a": 10, "along b": 12, "along c": "over 50"}, "electron_density_of_states_mass_mₑ": 9.2, "effective_density_of_conduction_states_at_300_K_per_cm3": 7e+20, "conduction_bottom_at": "zone-boundary point k = (0.5, 0.5, 0)", "distance_to_the_next_conduction_band_of_its_spin_eV": 0.0, "distance_to_the_conduction_bottom_of_the_other_spin_eV": 1.9, "hole_mass_mₑ": 4.7, "hole_masses_by_direction_mₑ": {"at 7° from the normal to the bc plane": 2.2, "at 7° from c": 7.5, "along b": 21}, "hole_density_of_states_mass_mₑ": 5.2, "effective_density_of_valence_states_at_300_K_per_cm3": 2.9e+20, "valence_top_at": "zone-boundary point k = (0.5, 0.5, 0)", "distance_to_the_next_valence_band_of_its_spin_eV": 0.01, "distance_to_the_valence_top_of_the_other_spin_eV": 0.12}, "ground_state": {"method": "r²SCAN+U", "program": "dft", "energy_above_hull_meV_per_atom": 6, "magnetic_order": "ferrimagnetic"}, "notes_on_the_results": {"notes": ["Electrons, whose edge lies at the zone-boundary point k = (0.5, 0.5, 0): 10.3 mₑ along a, 11.5 along b and 140 along c, with a harmonic mean of 15.7. Their density-of-states mass, that of one band with both spins which would hold as many carriers as all their valleys do, is 9.21 mₑ. At the edge's own wavevector, the next band of its spin lies 0.16 eV higher. Among the states within 0.1 eV of the edge, that vertical distance falls to zero. The other spin's edge lies about 1.90 eV higher.", "The gap of these bands, 0.83 eV, is well under HSE06's, 1.88, but HSE06 can overstate the gaps of such compounds, so either may be the nearer.", "The remaining notes are on the crystal's structure and ground state.", "The crystal's relaxation moved far from the starting structure."], "on_the_method": {"known_error": "We have no test on magnets or on bands as narrow as its electrons' and holes', whose masses depend strongly on the functional and the U, and whose real carriers often hop as small polarons."}}, "run_times": {"this_property": ["r²SCAN+U single point with band energies, 6 runs (26 atoms, 108 k-points, spin-polarised): from 39 s (bands at 1 k-point) to 5.2 min (bands at 320 k-points) on 16 vCPUs (AMD EPYC), summing to 15 min.", "BoltzTraP2, band interpolation and Boltzmann transport (26 atoms, 12 bands, 330 irreducible k-points): 6 s on 4 vCPUs (Intel Xeon).", "Together these used 3.9 vCPU-hours."]}}